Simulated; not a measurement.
{"formula": "Nb5RuPt4", "space_group": "P4/mmm", "property": "orbital make-up of the electronic states", "method": {"name": "r²SCAN, with Löwdin's projections of the states", "program": "our DFT code", "known_error": "In our tests on 61 crystals, our DFT code and VASP agreed within 0.05 eV on a centre and 1 point on a share nine times in ten, but another choice of orbitals often changes a share by 10 to 60% of itself, and typically moves a centre by 0.1 eV, or by 0.3 for an early metal's d and 0.7 for a metal's p."}, "notes": ["Our DFT code projects the states on free atoms' orbitals, made orthogonal by Löwdin's method, and our own script averages over energy, so counts and shares are approximate.", "A shell's centre is the mean energy of the middle 80% of its filled states, over all its element's atoms, and its marks are the means around their 10% and 90% points. Its count includes its share of the bonds, so a formally empty shell has one too.", "Energies are from the Fermi level, and states are counted down to −12 eV, or −17 for Nb 4d. A shell may have gaps between its marks, so its centre is a mean and needn't be a level. Weight in a distant band can pull a mark far out, and the centre too.", "Densities of states are of both spins, and are converged to about 5%, except beside narrow peaks and in dips. Those at the Fermi level are averaged over about 0.1 eV, so beside a steep edge they take in its tail.", "The rest of the states lies in shells that aren't named, such as most elements' outer s, or in no orbital, as between the atoms. Most metals' empty p shells aren't projected on, so their neighbours' counts and shares take in part of that weight.", "These states are calculated without spin–orbit coupling, which would split Pt 5d."], "structure": {"cell": {"a": 2.822, "c": 20.208}, "sites": [["Nb", "1a", 0, 0, 0], ["Nb", "2g", 0, 0, 0.2025], ["Nb", "2g", 0, 0, 0.4063], ["Ru", "1d", 0.5, 0.5, 0.5], ["Pt", "2h", 0.5, 0.5, 0.1013], ["Pt", "2h", 0.5, 0.5, 0.3025]], "relaxed_in": "r²SCAN", "starting_structure": "a calculated one from the Alexandria database"}, "values": {"filled_shells": {"Nb 4d": {"electrons_per_atom": 4.2, "centre_eV": -2.54, "lower_mark_eV": -5.6, "upper_mark_eV": -0.5}, "Ru 4d": {"electrons_per_atom": 7.2, "centre_eV": -2.56, "lower_mark_eV": -4.4, "upper_mark_eV": -0.7}, "Pt 5d": {"electrons_per_atom": 8.8, "centre_eV": -4.15, "lower_mark_eV": -5.8, "upper_mark_eV": -2.0}}, "states_at_the_fermi_level_per_eV_per_atom": 0.76, "mean_states_per_eV_per_atom_in_ranges_from_the_fermi_level": {"−1.5 to 0 eV": 0.92, "−0.3 to 0 eV": 0.71, "0 to 0.3 eV": 0.74, "0 to 1.5 eV": 0.74}, "shares_at_the_fermi_level_percent": {"Nb 4d": 62, "Pt 5d": 15, "Ru 4d": 12, "the rest": 11}, "states_at_the_fermi_level_per_eV_per_atom_of_its_element": {"Nb 4d": 0.95, "Ru 4d": 0.91, "Pt 5d": 0.29}}, "ground_state": {"method": "r²SCAN", "program": "our DFT code", "energy_above_hull_meV_per_atom": 41, "magnetic_order": "none"}, "notes_on_the_results": {"notes": ["Within 1.5 eV of the Fermi level the density of states, per eV and atom and averaged over about 0.1 eV, is highest (1.28) at −1.20 eV. Within 1.5 eV of the Fermi level it is lowest (0.58) at +0.45 eV."]}, "run_times": {"this_property": ["Our DFT code, r²SCAN single point with density of states (10 atoms, 507 k-points, 2,116-point k-mesh for the density of states): 24 s on 16 vCPUs (AMD EPYC)."]}}